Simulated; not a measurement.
{"formula": "Cr3C", "space_group": "Pnma", "property": "Bader charges", "method": {"name": "r²SCAN, with Bader's analysis of the density", "program": "our DFT code", "known_error": "In our tests on over 100 crystals, our DFT code's and VASP's mean charges of an element differed by 0.01 e in the median, and by about 0.3 e at most, in perchlorates, where our DFT code's match a calculation with all the electrons."}, "notes": ["A Bader charge is not an oxidation state: in a salt it's usually smaller, and in an alloy it also counts how the atoms share the space.", "Our own script averages the atoms' charges, and gives any maximum of the density on a bond between two like atoms of a non-metal or metalloid to those atoms.", "Electrons between the atoms, as in an electride, count as an atom's unless the density has a maximum there.", "The remaining notes are on the crystal's structure and ground state.", "r²SCAN puts the magnetic metals Cr, Fe and Co too low in energy beside many of their compounds, so one that has been made can seem unstable, most of all where that element is among its competing phases.", "r²SCAN can give a metal moments that are too large, or that the real one lacks, and can choose the wrong order."], "values": {"mean_charges_e": {"Cr": 0.55, "C": -1.66}, "mean_basin_volumes_Å3": {"Cr": 9.9, "C": 9.4}}, "structure": {"cell": {"a": 5.195, "b": 6.581, "c": 4.559}, "sites": [["Cr", "4c", 0.0272, 0.25, 0.1538], ["Cr", "8d", 0.1764, 0.0571, 0.6594], ["C", "4c", 0.3744, 0.25, 0.9326]], "relaxed_in": "r²SCAN", "starting_structure": "a calculated one from the Materials Project"}, "ground_state": {"method": "r²SCAN", "program": "our DFT code", "energy_above_hull_meV_per_atom": 113, "magnetic_order": "ferrimagnetic"}, "run_times": {"this_property": ["Our DFT code, r²SCAN single point with Bader charges (16 atoms, 560 k-points, spin-polarised): 39 s on 16 vCPUs (AMD EPYC)."]}}